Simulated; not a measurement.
{"formula": "FeRuRh4", "space_group": "Pmmm", "property": "orbital make-up of the electronic states", "method": {"name": "r²SCAN, with Löwdin's projections of the states", "program": "our DFT code", "known_error": "In our tests on 61 crystals, our DFT code and VASP agreed within 0.05 eV on a centre and 1 point on a share nine times in ten, but another choice of orbitals often changes a share by 10 to 60% of itself, and typically moves a centre by 0.1 eV, or by 0.3 for an early metal's d and 0.7 for a metal's p."}, "notes": ["Our DFT code projects the states on free atoms' orbitals, made orthogonal by Löwdin's method, and our own script averages over energy, so counts and shares are approximate.", "A shell's centre is the mean energy of the middle 80% of its filled states, over all its element's atoms, and its marks are the means around their 10% and 90% points. Its count includes its share of the bonds, so a formally empty shell has one too.", "Energies are from the Fermi level, and states are counted down to −12 eV. A shell may have gaps between its marks, so its centre is a mean and needn't be a level. Weight in a distant band can pull a mark far out, and the centre too.", "Densities of states are of both spins, and are converged to about 5%, except beside narrow peaks and in dips. Those at the Fermi level are averaged over about 0.1 eV, so beside a steep edge they take in its tail.", "The rest of the states lies in shells that aren't named, such as most elements' outer s, or in no orbital, as between the atoms. Most metals' empty p shells aren't projected on, so their neighbours' counts and shares take in part of that weight.", "The remaining notes are on the crystal's structure and ground state.", "r²SCAN puts the magnetic metals Cr, Fe and Co too low in energy beside many of their compounds, so one that has been made can seem unstable, most of all where that element is among its competing phases.", "A non-collinear magnetic order, of which none was calculated, may be lower.", "r²SCAN can give a metal moments that are too large, or that the real one lacks, and can choose the wrong order."], "values": {"filled_shells": {"Fe 3d": {"electrons_per_atom": 6.5, "centre_eV": -3.56, "lower_mark_eV": -5.4, "upper_mark_eV": -1.0}, "Ru 4d": {"electrons_per_atom": 7.1, "centre_eV": -3.08, "lower_mark_eV": -5.6, "upper_mark_eV": -0.6}, "Rh 4d": {"electrons_per_atom": 8.2, "centre_eV": -3.08, "lower_mark_eV": -5.5, "upper_mark_eV": -0.7}}, "states_at_the_fermi_level_per_eV_per_atom": 1.04, "mean_states_per_eV_per_atom_in_ranges_from_the_fermi_level": {"−1.5 to 0 eV": 1.21, "−0.3 to 0 eV": 1.14, "0 to 0.3 eV": 1.06, "0 to 1.5 eV": 1.18}, "shares_at_the_fermi_level_percent": {"Rh 4d": 66, "Ru 4d": 17, "Fe 3d": 10, "the rest": 7}, "states_at_the_fermi_level_per_eV_per_atom_of_its_element": {"Fe 3d": 0.61, "Ru 4d": 1.03, "Rh 4d": 1.04}}, "structure": {"cell": {"a": 2.686, "b": 3.745, "c": 8.059}, "sites": [["Fe", "1a", 0, 0, 0], ["Ru", "1h", 0.5, 0.5, 0.5], ["Rh", "2q", 0, 0, 0.3351], ["Rh", "2t", 0.5, 0.5, 0.1625]], "relaxed_in": "r²SCAN", "starting_structure": "a calculated one from the Alexandria database"}, "ground_state": {"method": "r²SCAN", "program": "our DFT code", "energy_above_hull_meV_per_atom": 78, "magnetic_order": "antiferromagnetic"}, "notes_on_the_results": {"notes": ["Within 1.5 eV of the Fermi level the density of states, per eV and atom and averaged over about 0.1 eV, is highest (1.50) at +1.05 eV. Within 1.5 eV of the Fermi level it is lowest (0.95) at the upper end of that range."]}, "run_times": {"this_property": ["Our DFT code, r²SCAN single point with density of states (24 atoms, 200 k-points, 864-point k-mesh for the density of states, spin-polarised): 4.0 min on 16 vCPUs (Intel Xeon)."]}}